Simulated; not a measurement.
{"formula": "ZrTiAu4", "space_group": "P4/mmm", "property": "Bader charges", "method": {"name": "r²SCAN, with Bader's analysis of the density", "program": "our DFT code", "known_error": "In our tests on over 100 crystals, our DFT code's and VASP's mean charges of an element differed by 0.01 e in the median, and by about 0.3 e at most, in perchlorates, where our DFT code's match a calculation with all the electrons."}, "notes": ["Sites are numbered by element in the order of the structure's list, and are given only where an element's atoms differ by 0.05 e or more.", "A Bader charge is not an oxidation state: in a salt it's usually smaller, and in an alloy it also counts how the atoms share the space.", "Our own script averages the atoms' charges, and gives any maximum of the density on a bond between two like atoms of a non-metal or metalloid to those atoms.", "Electrons between the atoms, as in an electride, count as an atom's unless the density has a maximum there.", "The values leave out spin–orbit coupling.", "The remaining notes are on the crystal's structure and ground state.", "r²SCAN can give a metal moments that are too large, or that the real one lacks, and can choose the wrong order."], "values": {"mean_charges_e": {"Zr": 1.78, "Ti": 1.55, "Au": -0.83}, "charges_of_unlike_sites_e": {"Au1": -0.78, "Au2": -0.88}, "mean_basin_volumes_Å3": {"Zr": 13.2, "Ti": 10.4, "Au": 20.9}}, "structure": {"cell": {"a": 3.511, "c": 8.697}, "sites": [["Zr", "1a", 0, 0, 0], ["Ti", "1d", 0.5, 0.5, 0.5], ["Au", "2g", 0, 0, 0.3393], ["Au", "2h", 0.5, 0.5, 0.1734]], "relaxed_in": "r²SCAN", "starting_structure": "a calculated one from the Alexandria database"}, "ground_state": {"method": "r²SCAN", "program": "our DFT code", "energy_above_hull_meV_per_atom": 12, "magnetic_order": "ferromagnetic"}, "run_times": {"this_property": ["Our DFT code, r²SCAN single point with Bader charges (6 atoms, 784 k-points, spin-polarised): 32 s on 4 vCPUs (AMD EPYC)."]}}